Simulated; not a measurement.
{"material": "amorphous Si₆₄B₃₆ oxide", "nominal_atomic_percent": {"B": 12.77, "O": 64.54, "Si": 22.7}, "how_its_cells_were_made": "The learned potential PET-MAD-S 1.6 cooled 6 melts of about 100 atoms (starting temperature 4200 to 4500 K) at 120 K/ps, with its pressure corrected to DFT's, to 45% of their starting temperature, and then to 300 K in a few ps. VASP, in r²SCAN+rVV10 without spin, then relaxed each glass's atoms and volume at 0 K. Springs kept the hot anions from pairing. So fast a quench leaves more disorder than a real glass has, and the composition may really crystallise or unmix.", "cell": "Number 2 of 6. One cell's values scatter about the glass's.", "atoms_in_the_cell": {"B": 12, "O": 62, "Si": 22}, "structure": {"method": "A learned potential's quench, last relaxed in r²SCAN+rVV10 by our DFT code.", "cubic_cell_side_angstrom": 10.991, "positions_angstrom": {"B": [[1.18, 7.56, 10.15], [0.55, 9.12, 2.72], [0.8, 6.29, 8.15], [2.63, 0.93, 2.21], [6.56, 9.81, 5.4], [3.52, 2.11, 8.79], [0.78, 0.44, 3.32], [5.46, 3.59, 8.96], [4.53, 2.87, 3.0], [9.32, 5.12, 1.67], [6.8, 5.25, 7.44], [8.47, 8.18, 4.97]], "O": [[5.58, 2.27, 3.62], [3.64, 3.6, 3.73], [4.57, 2.81, 8.27], [4.31, 7.45, 10.59], [9.8, 1.43, 5.81], [0.47, 2.43, 7.74], [0.62, 7.88, 3.25], [4.78, 6.75, 4.45], [8.11, 5.32, 2.26], [0.78, 0.68, 9.94], [8.04, 1.54, 3.77], [10.03, 3.3, 3.97], [6.44, 4.27, 8.31], [5.94, 9.21, 6.46], [6.28, 0.07, 2.32], [4.3, 2.79, 1.63], [3.55, 10.25, 6.38], [2.32, 0.94, 0.9], [10.91, 5.77, 4.57], [0.66, 3.01, 0.13], [5.91, 5.93, 6.66], [3.05, 1.01, 8.17], [1.61, 6.99, 8.98], [8.84, 8.1, 0.46], [9.51, 10.39, 10.52], [3.41, 5.04, 0.26], [4.62, 9.92, 0.47], [10.35, 5.91, 2.06], [3.9, 7.58, 6.76], [10.14, 4.16, 6.43], [2.89, 2.5, 9.94], [3.59, 4.89, 5.98], [7.56, 9.17, 4.7], [1.8, 7.24, 0.33], [9.46, 1.95, 10.15], [3.75, 0.32, 2.64], [10.45, 0.7, 3.42], [6.28, 7.21, 2.3], [8.12, 5.58, 7.38], [10.05, 0.27, 8.08], [1.7, 1.42, 3.12], [7.15, 6.28, 10.93], [1.21, 10.13, 3.33], [1.22, 0.42, 6.33], [4.47, 9.31, 8.73], [3.62, 6.89, 2.12], [4.73, 9.05, 3.07], [10.19, 4.24, 9.19], [5.66, 4.84, 1.58], [10.83, 9.42, 1.6], [8.41, 7.61, 8.9], [0.12, 8.41, 10.14], [1.4, 3.68, 5.14], [9.09, 7.58, 3.9], [10.57, 6.73, 7.73], [8.79, 7.89, 6.26], [6.56, 8.77, 10.23], [6.2, 0.08, 4.99], [3.28, 2.05, 5.81], [1.22, 5.02, 7.8], [5.44, 3.59, 10.32], [9.39, 4.18, 0.68]], "Si": [[10.1, 9.07, 0.22], [10.17, 3.36, 10.55], [3.29, 6.63, 0.56], [4.63, 4.03, 0.64], [6.54, 0.97, 3.66], [9.55, 1.76, 4.24], [4.44, 9.09, 7.1], [10.43, 6.79, 3.44], [8.98, 6.94, 7.54], [4.84, 7.45, 3.01], [4.87, 10.3, 2.04], [10.89, 4.23, 4.99], [10.97, 3.97, 7.79], [2.81, 0.69, 6.6], [10.88, 1.11, 6.96], [3.01, 3.55, 5.22], [1.66, 1.79, 10.72], [6.82, 5.92, 1.5], [10.17, 0.58, 9.67], [7.73, 7.68, 10.35], [4.96, 8.89, 10.23], [4.49, 6.26, 5.97]]}}, "density": {"method": "The volume that VASP's r²SCAN+rVV10 gave after the learned potential's quench.", "known_error": "It was 4% from the measured density (root mean square) in 45 oxide glasses and dense films.", "g_per_cm3": 2.18}, "thermal_conductivity": {"method": "Calculated by the harmonic theory of Allen and Feldman, in r²SCAN+rVV10 without spin, by our plane-wave PAW DFT code. That relaxed the cell's atoms again at its volume, to 0.003 eV/Å, and found its force constants by perturbation theory, at 500 eV and Γ. They were interpolated to 4×4×4 wavevectors, with the long-ranged forces of the Born charges. A mode's diffusivity sums its couplings to the others by the heat flux, and we gave that sum's delta function a Gaussian's standard deviation of 1.8 meV, which is four spacings of the lower half of the modes. The modes have Bose–Einstein statistics, and the structure is frozen at every temperature. Anharmonicity, the long free paths of sound waves, any electrons' heat and a film's interfaces are left out.", "known_error": "It usually reads low, and it failed its check on films. For about 55 bulk oxide glasses at room temperature, it gave a median 0.8 of the measured value, and 0.65 to 1.1 for eight in ten. About a quarter of those were measured as diffusivities, which we multiplied by our own heat capacities. For 19 oxide and nitride films the median was 0.8 too, but that range was 0.5 to 1.6, and it predicted the changes between one laboratory's films no better than assuming none. In–Zn and In–Ga–Zn oxides read 0.45 to 0.75, and no oxide of Hf or Zr could be checked. Other temperatures are nearly unchecked, and the cold values can be much lower still, as Si₃N₄'s was at 100 K.", "at_300_k_w_per_m_k": 0.801, "along_x_y_and_z_at_300_k_w_per_m_k": [0.77, 0.843, 0.79], "by_temperature_w_per_m_k": {"100 K": 0.387, "150 K": 0.54, "200 K": 0.652, "250 K": 0.736, "300 K": 0.801, "400 K": 0.894, "500 K": 0.956, "600 K": 0.998}}, "dielectric_response": {"method": "Perturbation theory in r²SCAN+rVV10 by our DFT code, on a shifted 2×2×2 mesh, with the ions' part from the harmonic modes at Γ. One soft mode can dominate that part in a cell.", "known_error": "These weren't themselves checked against measurements. In 356 oxide cells both constants were a median 2% above those of a method in VASP, whose static constant erred by about 25% against measured oxides. That one was 1.6 to 1.8 times too high for five of nine films with much La or Zr, and only 0.4 to 0.6 of the four highest measured constants, those of Nb₂O₅, SrTa₂O₆, LaLuO₃ and a bismuth borate.", "electronic_dielectric_constant": 2.18, "static_dielectric_constant": 3.78, "mean_born_charges_e": {"B": 2.27, "O": -1.6, "Si": 3.27}}, "run_times": ["r²SCAN+rVV10 relaxation, perturbation theory with a field and Allen–Feldman sums in our DFT code (96 atoms): 402 s on 16 vCPUs (AMD EPYC)."]}